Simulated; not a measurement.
{"formula": "Zn3Te2Se", "space_group": "Cc", "property": "effective masses", "method": {"name": "r²SCAN+rVV10 without spin–orbit coupling or phonons, as the bare bands' conductivity masses, averaged over each edge's carriers at 300 K", "program": "The DFT code and BoltzTraP2 26.3.1", "known_error": "In our tests against HSE06 with spin–orbit coupling, r²SCAN's mean masses were 8% off for the electrons of 12 semiconductors and 13% off for the holes of nine, which were mostly too light."}, "notes": ["A carrier's mass is the harmonic mean over directions.", "The distance to the next band is the least at one k-point, among the states within 0.1 eV of the edge.", "Spin–orbit coupling on its heavy atoms can change the masses markedly.", "The remaining notes are on the crystal's structure and ground state.", "The gap in r²SCAN+rVV10 is typically 20 to 30% too narrow, by our tests.", "With spin–orbit coupling a gap in r²SCAN+rVV10 is usually too narrow, so it needn't be nearer the real one than the gap without."], "structure": {"cell": {"a": 7.269, "b": 12.589, "c": 7.265, "beta": 109.43}, "sites": [["Zn", "4a", 0, 0.0751, 0], ["Zn", "4a", 0.0044, 0.2396, 0.5187], ["Zn", "4a", 0.0268, 0.4165, 0.0199], ["Te", "4a", 0.3847, 0.0846, 0.1374], ["Te", "4a", 0.3854, 0.253, 0.6371], ["Se", "4a", 0.3853, 0.42, 0.1382]], "relaxed_in": "r²SCAN+rVV10", "starting_structure": "a calculated one from the Alexandria database"}, "values": {"electron_mass_mₑ": 0.12, "electron_masses_by_direction_mₑ": {"along b": 0.13, "across that direction": 0.12}, "electron_density_of_states_mass_mₑ": 0.12, "effective_density_of_conduction_states_at_300_K_per_cm3": 1e+18, "conduction_bottom_at": "Γ", "distance_to_the_next_conduction_band_eV": 0.53, "hole_mass_mₑ": 0.55, "hole_masses_by_direction_mₑ": {"at 2° from the normal to the ab plane": 0.32, "at 2° from a": 0.77, "along b": 0.94}, "hole_density_of_states_mass_mₑ": 1.0, "effective_density_of_valence_states_at_300_K_per_cm3": 2.5e+19, "valence_top_at": "Γ", "distance_to_the_next_valence_band_eV": 0.0}, "ground_state": {"method": "r²SCAN+rVV10", "program": "dft", "energy_above_hull_meV_per_atom": 13, "magnetic_order": "none"}, "run_times": {"this_property": ["r²SCAN+rVV10 single point with band energies, 6 runs (12 atoms, 36 k-points): from 20 s (bands at 118 k-points) to 46 s (bands at 285 k-points) on 16 vCPUs (AMD EPYC), summing to 3.2 min.", "BoltzTraP2, band interpolation and Boltzmann transport (12 atoms, 4 bands, 708 irreducible k-points): 26 s on 4 vCPUs (Intel Xeon).", "Together these used 53 vCPU-minutes."]}}